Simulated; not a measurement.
{"formula": "EuAcCl4", "space_group": "C2/c", "property": "relaxed structure and formation energy", "method": {"name": "r²SCAN+rVV10", "program": "dft", "known_error": "On compounds with a large volume per atom in our tests, it missed measured formation enthalpies by 0.06 eV per atom and volumes by 1.7% on average."}, "notes": ["The values with spin–orbit coupling rest on a further run, with no atom moved and the spins started along c. All the others leave it out.", "The hull is built from a list of measured and predicted phases of these elements, in the same method. Most of those were relaxed by a learned potential and then loosely by DFT, which in a few left the potential's cell as it was.", "The states at the Fermi level are averaged over about 0.1 eV.", "A label such as Cl1 counts that element's sites, in the structure's order.", "Our list of phases has no other structure of this formula, so none was compared.", "r²SCAN can make the volume of a compound of divalent Eu 5% too small.", "Actinium has no stable isotope, so this crystal is radioactive."], "caution": "Some of these results are doubtful; see the notes after them.", "structure": {"cell": {"a": 9.345, "b": 12.781, "c": 7.181, "beta": 127.47}, "sites": [["Ac", "4e", 0, 0.0113, 0.25], ["Eu", "4e", 0, 0.6324, 0.25], ["Cl", "8f", 0.1224, 0.1822, 0.0692], ["Cl", "8f", 0.1865, 0.4408, 0.244]], "relaxed_in": "r²SCAN+rVV10", "before_relaxation": {"source": "a guess, made by putting other elements into a known structure and scaling its cell", "space_group": "C2/c", "cell": {"a": 9.236, "b": 13.442, "c": 6.72, "beta": 124.39}, "sites": [["Ac", "4e", 0, 0.0009, 0.25], ["Eu", "4e", 0, 0.6351, 0.25], ["Cl", "8f", 0.1221, 0.1776, 0.0904], ["Cl", "8f", 0.1951, 0.4372, 0.2641]]}}, "values": {"formation_energy_eV_per_atom": -2.624, "energy_above_hull_meV_per_atom": 112, "cohesive_energy_eV_per_atom": 4.54, "band_gap_eV": 0.0, "states_at_fermi_level_per_eV_per_atom": 0.14, "unenhanced_sommerfeld_coefficient_mJ_per_K2_per_mol_of_atoms": 0.32, "density_g_per_cm3": 5.08, "volume_Å3_per_atom": 28.37, "magnetic_order": "ferromagnetic", "kind_of_order_is_decided_in_this_method": false, "net_moment_μB_per_formula_unit": 7.06, "formation_energy_with_spin_orbit_eV_per_atom": -2.615, "band_gap_with_spin_orbit_eV": 0.0, "states_at_fermi_level_with_spin_orbit_per_eV_per_atom": 0.1, "dimensions_of_bonding": 3, "is_polar": false, "nearest_neighbours_Å": {"Eu–Cl": 2.99, "Ac–Cl": 3.03}, "neighbours": {"Ac": "8 Cl at 3.03 to 3.09 Å and 2 Ac at 3.60 Å [AcCl₈ square antiprism]", "Eu": "8 Cl (2 at 2.99, 4 at 3.00 and 2 at 3.02 Å)", "Cl1": "2 Eu at 2.99 and 3.00 Å and 2 Ac at 3.08 and 3.09 Å", "Cl2": "2 Eu at 3.00 and 3.02 Å and 2 Ac at 3.03 and 3.04 Å"}, "lowest_mixture_of_other_formulas": [{"formula": "EuCl2", "space_group": "Pnma", "share_of_atoms": 0.5, "formation_energy_eV_per_atom": -2.838, "structure_is_from": "the Materials Project"}, {"formula": "AcCl3", "space_group": "P6_3/m", "share_of_atoms": 0.444, "formation_energy_eV_per_atom": -2.962, "structure_is_from": "the Materials Project"}, {"formula": "Ac", "space_group": "P6_3/mmc", "share_of_atoms": 0.056, "formation_energy_eV_per_atom": -0.018, "lies_below_the_elements_reference": true, "structure_is_from": "the Materials Project"}], "energy_above_that_mixture_meV_per_atom": 112}, "notes_on_the_results": {"notes": ["DFT reaches this structure both by itself and after a learned potential has taken the relaxation's first steps. No distortion of lower symmetry was looked for, except any that an order of spins or orbitals brings, so the crystal may be unstable against one.", "Through its 8 Cl, Ac shares faces with 2 Ac and 2 Eu, edges with 3 Eu, and corners with 4 Eu. Through its 8 Cl, Eu shares faces with 2 Ac, edges with 3 Ac and 4 Eu, and corners with 4 Ac.", "The formation energy is relative to distorted bcc Eu (antiferromagnetic in r²SCAN+rVV10), fcc Ac and Cl₂ molecules.", "The magnetic order is undecided, since the lowest states are too close to rank with confidence.", "It has no gap, as the valence and conduction bands overlap, by at least 0.29 eV. r²SCAN puts europium's filled 4f states too high, which often closes a gap, and then makes its magnetic order unreliable. In that functional the crystal's electrons nearly fill whole bands, so the real one may well be a semiconductor.", "With spin–orbit coupling it has no gap, as the valence and conduction bands, of both spins together, overlap by at least 0.07 eV. Without it there is none, as they overlap by at least 0.16 eV. The two overlaps come from different k-points, so a change in them needn't all be the coupling's.", "r²SCAN+rVV10 can choose the wrong magnetic order in a metal."]}, "run_times": {"relaxation_and_ground_state": ["The learned potential PET-OMat, first guess at the structure, which DFT may not use (12 atoms): 8 s on 4 vCPUs (Intel Xeon).", "r²SCAN+rVV10 single point, 2 runs (12 atoms, 36 k-points, spin-polarised): 2.5 to 3.0 min each on 4 vCPUs (Intel Xeon).", "r²SCAN+rVV10 single point, 15 runs (spin-polarised): from 40 s (12 atoms, 90 k-points, light settings) to 4.4 min (24 atoms, 144 k-points) on 16 vCPUs (Intel Xeon), summing to 23 min.", "r²SCAN+rVV10 relaxation, 4 runs (12 atoms, spin-polarised): from 53 s (60 k-points, 2 steps) to 3.6 min (120 k-points, 5 steps) on 16 vCPUs (Intel Xeon), summing to 8.5 min.", "r²SCAN+rVV10 single point with band energies, 2 runs (12 atoms, 288 k-points, spin-polarised): 2.2 min (bands at 26 k-points) and 4.2 min (bands at 200 k-points) on 16 vCPUs (Intel Xeon).", "r²SCAN+rVV10 single point with density of states (12 atoms, 60 k-points, 480-point k-mesh for the density of states, spin-polarised): 93 s on 16 vCPUs (Intel Xeon).", "r²SCAN+rVV10+SOC single point with density of states (12 atoms, 60 k-points, 480-point k-mesh for the density of states): 8.9 min on 16 vCPUs (Intel Xeon).", "r²SCAN+rVV10+SOC single point with band energies (12 atoms, 60 k-points, bands at 13 k-points): 6.7 min on 16 vCPUs (Intel Xeon).", "Together these used 15 vCPU-hours."]}}